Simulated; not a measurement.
{"formula": "Bi8Ti4O21", "space_group": "C2", "property": "refractive index and optical absorption", "method": {"name": "r²SCAN by independent particles, moved to HSE06's gap, without excitons, local fields, phonons or spin–orbit coupling", "program": "dft", "known_error": "In our tests on 54 crystals with direct gaps over 1.2 eV, it missed the refractive index measured below the gap by 3% on average, while Abbe numbers were about a quarter too high, and absorption near the edge was often only half the measured."}, "notes": ["If p, d or f levels of Bi form a band edge, spin–orbit coupling mixes them, which can brighten a weak or forbidden transition, though not one that parity forbids, and can shrink the spread between polarisations.", "The onsets share the error of HSE06's gap. In our tests on 25 oxides of early transition metals to which it gave 2 to 4 eV, HSE06 missed the measured gap, mostly an edge of absorption, by 0.4 eV on average, and was usually too wide.", "Coordinates of k are in the reciprocal axes of the conventional cell.", "The remaining notes are on the crystal's structure and ground state.", "The gap in r²SCAN is typically 20 to 30% too narrow, by our tests."], "caution": "Some of these results are doubtful; see the notes after them.", "values": {"refractive_index_at_long_wavelengths": 2.4, "electronic_permittivity": 5.76, "refractive_index_at_589_nm": 2.51, "refractive_index_at_589_nm_by_polarisation": {"along b": 2.48, "nearly perpendicular to the bc plane": 2.5, "at 8° from c": 2.56}, "birefringence_at_long_wavelengths": 0.057, "birefringence_at_589_nm": 0.077, "abbe_number": 15, "onset_of_direct_absorption_at_1_per_μm_eV": 2.89, "onset_above_band_gap_eV": 0.11, "onset_of_direct_absorption_at_10_per_μm_eV": 4.1, "direct_absorption_at_589_nm_per_μm": 0, "efficiency_of_an_ideal_solar_cell_0.5_μm_thick_by_direct_absorption_percent": 5.8}, "structure": {"cell": {"a": 59.196, "b": 5.489, "c": 5.446, "beta": 95.14}, "sites": [["Bi", "4c", 0.0369, 0, 0.0368], ["Bi", "4c", 0.0369, 0.5001, 0.535], ["Bi", "4c", 0.118, 0.4759, 0.5875], ["Bi", "4c", 0.1181, 0.9787, 0.1379], ["Bi", "4c", 0.1612, 0.4806, 0.13], ["Bi", "4c", 0.1613, 0.9791, 0.6786], ["Bi", "4c", 0.2117, 0.5643, 0.7088], ["Bi", "4c", 0.2481, 0.5048, 0.2457], ["Ti", "2a", 0, 0.545, 0], ["Ti", "2b", 0, 0.045, 0.5], ["Ti", "4c", 0.0711, 0.0503, 0.5717], ["Ti", "4c", 0.0711, 0.5501, 0.0669], ["Ti", "4c", 0.2095, 0.0574, 0.2053], ["O", "4c", 0.0051, 0.3325, 0.2596], ["O", "4c", 0.0051, 0.8326, 0.2504], ["O", "4c", 0.0326, 0.097, 0.6012], ["O", "4c", 0.0326, 0.5971, 0.9623], ["O", "4c", 0.0612, 0.3011, 0.2877], ["O", "4c", 0.0613, 0.8011, 0.3315], ["O", "4c", 0.0688, 0.3609, 0.7741], ["O", "4c", 0.0689, 0.8607, 0.8599], ["O", "4c", 0.1004, 0.0623, 0.5383], ["O", "4c", 0.1004, 0.558, 0.1579], ["O", "4c", 0.1395, 0.2545, 0.372], ["O", "4c", 0.1397, 0.2564, 0.8747], ["O", "4c", 0.1396, 0.7561, 0.3965], ["O", "4c", 0.1399, 0.7578, 0.8989], ["O", "4c", 0.1778, 0.5605, 0.7375], ["O", "4c", 0.1805, 0.0643, 0.1012], ["O", "4c", 0.2105, 0.8982, 0.5121], ["O", "4c", 0.2126, 0.3785, 0.3767], ["O", "4c", 0.2216, 0.7943, 0.0211], ["O", "4c", 0.223, 0.28, 0.9474], ["O", "4c", 0.2477, 0.599, 0.662]], "relaxed_in": "r²SCAN", "starting_structure": "a guess, made by putting other elements into another crystal's structure, and relaxing or resizing it with learned potentials"}, "ground_state": {"method": "r²SCAN", "program": "dft", "energy_above_hull_meV_per_atom": 5, "magnetic_order": "none"}, "notes_on_the_results": {"notes": ["Every transition is moved up by 0.81 eV, which makes the least direct gap 2.78 eV, as in HSE06. That is also its band gap, to within 0.02 eV.", "The transition across r²SCAN's least direct gap, at the zone-boundary point k = (0.5, 0.5, −0.5), is forbidden or nearly so: its Kane energy 2|p|²/m is under 0.01 eV. The first transition at that point whose mean Kane energy is 1 eV or more lies 1.73 eV higher.", "Some polarisation reaches 1 per μm at 2.87 eV, and at 3.03 eV all of them do, a spread of 0.16 eV. The first polarisation lies at 8° from c and the last at 21° from a, 82° apart.", "Up to 10 eV, the mean ε₂, smoothed by 0.1 eV, has peaks of 0.80 at 3.1 eV and 8.9 at 7.9 eV.", "Sunlight (AM1.5G) offers 3.3 mA/cm² above the band gap of 2.77 eV, of which a film 500 nm thick on a mirror, with no reflection at its front, absorbs 2.5. With only the radiative loss of a perfect absorber with that gap, a film's efficiency would be 5.8%.", "Spin–orbit coupling, which is left out, narrows the least direct gap by 0.06 eV, and may move the onsets by as much. The Abbe number would be lower, with the edge so near to blue light."]}, "run_times": {"this_property": ["HSE06 single point with band energies (66 atoms, 9 k-points, bands at 9 k-points): 2.5 min on 32 vCPUs (AMD EPYC).", "r²SCAN single point with independent-particle optics (66 atoms, 25 k-points, 525 bands, k·p interpolation between the k-points): 2.9 min on 16 vCPUs (AMD EPYC).", "r²SCAN single point with independent-particle optics (66 atoms, 25 k-points, 1 k-point for the optics, 132 empty bands): 93 s on 16 vCPUs (AMD EPYC).", "Together these used 2.5 vCPU-hours."]}}